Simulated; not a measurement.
{"formula": "Sc4PdIn3", "space_group": "P4/mmm", "property": "plasma frequency and Fermi velocity", "method": {"name": "r²SCAN", "program": "The DFT code and BoltzTraP2 26.3.1", "known_error": "In our tests on 28 metals, its plasma frequencies missed the measured ones by 13% in the median and were mostly too high, most of all in the magnets Fe and FeSn, at 1.7 and 2.6 times the measured."}, "notes": ["BoltzTraP2 interpolated the bands from 450 irreducible k-points. The sums over the Fermi surface are at 300 K, without spin–orbit coupling. The plasma frequency is Drude's, unscreened. All electrons are taken to have one mean free path λ, which isn't calculated. Correlations that make electrons heavier are left out.", "These are the figures of the magnetic order that is given, and can change much with that order.", "The remaining notes are on the crystal's structure and ground state.", "r²SCAN can give a metal moments that are too large, or that the real one lacks, and can choose the wrong order."], "caution": "The crystal's structure or ground state is in some doubt; see the notes after the results.", "values": {"plasma_frequency_eV": 3.68, "rms_fermi_velocity_1e5_m_per_s": 4.15, "resistivity_times_mean_free_path_1e-16_ohm_m2": 16.7, "lowest_plasma_frequency_eV": 2.89, "highest_plasma_frequency_eV": 4.02, "resistivity_times_mean_free_path_along_best_axis_1e-16_ohm_m2": 14.2, "resistivity_times_mean_free_path_along_worst_axis_1e-16_ohm_m2": 25.6}, "structure": {"cell": {"a": 3.266, "c": 15.975}, "sites": [["Sc", "2g", 0, 0, 0.1026], ["Sc", "2g", 0, 0, 0.3672], ["Pd", "1c", 0.5, 0.5, 0], ["In", "1d", 0.5, 0.5, 0.5], ["In", "2h", 0.5, 0.5, 0.2354]], "relaxed_in": "r²SCAN", "starting_structure": "a calculated one from the Alexandria database"}, "ground_state": {"method": "r²SCAN", "program": "dft", "energy_above_hull_meV_per_atom": 38, "magnetic_order": "antiferromagnetic", "kind_of_order_is_decided_in_this_method": false}, "notes_on_the_results": {"notes": ["The plasma frequency is 4.02 eV in the ab plane and 2.89 along c, with a root mean square of 3.68. On their own k-mesh, these sums have 0.64 states per eV and atom at the Fermi level.", "The resistivity times λ is 14.2 × 10⁻¹⁶ Ω m² in the ab plane and 25.6 along c, with a harmonic mean of 16.7.", "The remaining notes are on the crystal's structure and ground state.", "The magnetic order is undecided, since the lowest states are too close to rank with confidence."]}, "run_times": {"this_property": ["r²SCAN single point with band energies, 7 runs (16 atoms, 242 k-points, spin-polarised): from 24 s (bands at 100 k-points) to 2.1 min (bands at 320 k-points) on 16 vCPUs (Intel Xeon), summing to 9.0 min.", "BoltzTraP2, band interpolation and Boltzmann transport, 4 runs (16 atoms, 26 bands): from 9 s (36 irreducible k-points) to 20 s (184 irreducible k-points) on 4 vCPUs (Intel Xeon), summing to 54 s.", "Together these used 2.5 vCPU-hours."]}}